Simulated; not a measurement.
{"material": "amorphous Ti₇₁Al₂₉ oxide", "nominal_atomic_percent": {"Al": 10.16, "O": 64.97, "Ti": 24.87}, "how_its_cells_were_made": "The learned potential PET-MAD-S 1.6 cooled 6 melts of about 99 atoms (starting temperature 3100 to 3400 K) at 68 to 75 K/ps, with its pressure corrected to DFT's, to 45% of their starting temperature, and then to 300 K in a few ps. VASP, in r²SCAN+rVV10 without spin, then relaxed each glass's atoms and volume at 0 K. Springs kept the hot anions from pairing. So fast a quench leaves more disorder than a real glass has, and the composition may really crystallise or unmix.", "cell": "Number 2 of 6. One cell's values scatter about the glass's.", "atoms_in_the_cell": {"Al": 10, "O": 65, "Ti": 25}, "structure": {"method": "A learned potential's quench, last relaxed in r²SCAN+rVV10 by our DFT code.", "cubic_cell_side_angstrom": 10.375, "positions_angstrom": {"Al": [[2.76, 0.62, 9.27], [1.27, 7.35, 2.12], [1.92, 7.2, 8.32], [9.95, 5.85, 5.68], [4.92, 9.3, 9.06], [4.08, 0.21, 6.24], [2.49, 4.8, 5.4], [7.19, 0.03, 7.51], [8.11, 4.17, 4.53], [7.29, 1.18, 10.03]], "O": [[10.23, 1.51, 6.21], [6.27, 5.26, 10.37], [3.05, 7.28, 9.66], [5.65, 3.96, 2.06], [9.65, 10.37, 1.64], [5.86, 0.41, 6.29], [3.87, 9.2, 5.14], [7.65, 8.67, 7.48], [9.31, 5.89, 8.36], [5.19, 8.11, 7.81], [3.25, 2.3, 9.33], [6.78, 0.25, 1.3], [0.95, 5.0, 0.51], [6.26, 2.66, 10.33], [7.69, 7.12, 9.68], [5.46, 6.75, 2.58], [1.3, 6.14, 5.55], [0.9, 9.36, 5.8], [3.1, 4.09, 1.27], [8.43, 0.9, 3.63], [8.48, 2.09, 0.79], [8.42, 3.39, 2.93], [7.41, 2.66, 5.57], [1.76, 8.87, 1.12], [0.67, 2.85, 1.92], [4.02, 5.01, 6.53], [3.73, 9.91, 10.27], [7.88, 5.6, 1.84], [1.66, 5.44, 8.59], [0.58, 1.08, 3.86], [6.31, 4.69, 4.72], [4.26, 9.19, 2.48], [2.92, 7.47, 6.96], [6.26, 0.05, 9.05], [1.69, 8.09, 3.62], [3.61, 10.28, 7.89], [2.82, 6.59, 1.61], [5.52, 1.62, 3.72], [9.38, 7.36, 6.46], [9.34, 4.2, 5.9], [7.5, 3.78, 7.8], [1.08, 0.37, 9.65], [8.62, 4.37, 10.16], [7.66, 8.02, 1.96], [4.04, 4.61, 9.38], [4.1, 6.8, 4.73], [5.34, 8.09, 0.15], [8.24, 10.23, 5.87], [8.16, 1.35, 8.28], [3.33, 4.62, 3.78], [4.93, 2.79, 7.25], [6.31, 7.62, 5.37], [1.28, 3.67, 4.3], [10.28, 3.16, 8.42], [0.5, 5.8, 2.84], [10.07, 7.61, 1.35], [8.7, 5.98, 4.35], [6.23, 5.73, 7.42], [3.0, 1.34, 5.45], [6.44, 9.66, 3.71], [8.92, 9.39, 9.63], [9.07, 8.74, 4.01], [4.18, 1.59, 1.41], [2.05, 3.48, 6.64], [0.52, 8.08, 8.89]], "Ti": [[9.05, 2.65, 7.23], [4.84, 6.9, 6.63], [6.84, 1.03, 4.78], [9.59, 1.89, 2.3], [5.22, 0.44, 2.33], [4.46, 3.08, 0.45], [3.49, 8.33, 0.9], [5.04, 5.1, 3.37], [9.99, 10.34, 4.94], [3.43, 3.61, 7.9], [1.44, 2.13, 5.29], [2.68, 5.51, 10.34], [8.99, 7.91, 8.53], [7.46, 3.77, 1.18], [9.02, 6.72, 2.61], [2.17, 8.12, 5.28], [0.21, 9.46, 0.09], [8.03, 8.26, 5.63], [6.56, 6.94, 0.82], [10.33, 4.71, 9.34], [6.08, 4.01, 6.58], [7.44, 5.34, 8.93], [8.09, 9.73, 2.46], [5.04, 8.18, 3.95], [1.59, 4.32, 2.5]]}}, "density": {"method": "The volume that VASP's r²SCAN+rVV10 gave after the learned potential's quench.", "known_error": "It was 4% from the measured density (root mean square) in 45 oxide glasses and dense films.", "g_per_cm3": 3.73}, "thermal_conductivity": {"method": "Calculated by the harmonic theory of Allen and Feldman, in r²SCAN+rVV10 without spin, by our plane-wave PAW DFT code. That relaxed the cell's atoms again at its volume, to 0.003 eV/Å, and found its force constants by perturbation theory, at 500 eV and Γ. They were interpolated to 4×4×4 wavevectors, with the long-ranged forces of the Born charges. A mode's diffusivity sums its couplings to the others by the heat flux, and we gave that sum's delta function a Gaussian's standard deviation of 1.3 meV, which is four spacings of the lower half of the modes. The modes have Bose–Einstein statistics, and the structure is frozen at every temperature. Anharmonicity, the long free paths of sound waves, any electrons' heat and a film's interfaces are left out.", "known_error": "It usually reads low, and it failed its check on films. For about 55 bulk oxide glasses at room temperature, it gave a median 0.8 of the measured value, and 0.65 to 1.1 for eight in ten. About a quarter of those were measured as diffusivities, which we multiplied by our own heat capacities. For 19 oxide and nitride films the median was 0.8 too, but that range was 0.5 to 1.6, and it predicted the changes between one laboratory's films no better than assuming none. In–Zn and In–Ga–Zn oxides read 0.45 to 0.75, and no oxide of Hf or Zr could be checked. Other temperatures are nearly unchecked, and the cold values can be much lower still, as Si₃N₄'s was at 100 K.", "at_300_k_w_per_m_k": 1.21, "along_x_y_and_z_at_300_k_w_per_m_k": [1.24, 1.2, 1.2], "by_temperature_w_per_m_k": {"100 K": 0.507, "150 K": 0.77, "200 K": 0.967, "250 K": 1.11, "300 K": 1.21, "400 K": 1.34, "500 K": 1.42, "600 K": 1.46}}, "dielectric_response": {"method": "Perturbation theory in r²SCAN+rVV10 by our DFT code, on a shifted 2×2×2 mesh, with the ions' part from the harmonic modes at Γ. One soft mode can dominate that part in a cell.", "known_error": "These weren't themselves checked against measurements. In 356 oxide cells both constants were a median 2% above those of a method in VASP, whose static constant erred by about 25% against measured oxides. That one was 1.6 to 1.8 times too high for five of nine films with much La or Zr, and only 0.4 to 0.6 of the four highest measured constants, those of Nb₂O₅, SrTa₂O₆, LaLuO₃ and a bismuth borate.", "electronic_dielectric_constant": 4.79, "static_dielectric_constant": 21.7, "mean_born_charges_e": {"Al": 3.24, "O": -2.41, "Ti": 4.97}}, "run_times": ["r²SCAN+rVV10 relaxation, perturbation theory with a field and Allen–Feldman sums in our DFT code (100 atoms): 475 s on 16 vCPUs (AMD EPYC)."]}